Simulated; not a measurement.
{"formula": "BaFe2IrO6(O2)", "space_group": "C2/m", "property": "Mössbauer parameters", "of": {"nucleus": "193Ir"}, "method": {"name": "r²SCAN", "program": "dft", "known_error": "These runs use the DFT code's usual PAW data, as the ground state did."}, "notes": ["The hyperfine field rests on the calculated magnetic order, leaves out its orbital and dipolar parts, which can be as large, and isn't given as a value. It has hardly been tested at this nucleus, and may be several times off.", "Spin–orbit coupling is left out, which can move the gradients at and beside Ir. In our tests it moved some heavy elements' by next to nothing, and Bi's in Bi₂Se₃ by over half.", "The gradients are those of the magnetic state, whose order, uneven filling of the orbitals or slight distortion can give a site a gradient or an asymmetry that the structure's symmetry forbids.", "The gradient at Ir depends on how its open d shell is filled, which spin–orbit coupling, left out here, can change. In our tests on four salts of Fe with nearly degenerate d orbitals, the splittings were mostly 1.6 to 3 times too large.", "The remaining notes are on the crystal's structure and ground state.", "The ground state's two gaps alone don't show whether spin–orbit coupling has inverted the bands.", "The magnetic orders were compared without spin–orbit coupling, which is strong on Ir, and can change which is lowest.", "r²SCAN+U can choose the wrong magnetic order, or give one to a crystal that really has none."], "caution": "The crystal's structure or ground state is in some doubt; see the notes after the results.", "structure": {"cell": {"a": 6.614, "b": 6.36, "c": 7.417, "beta": 91.72}, "sites": [["Ba", "2a", 0, 0, 0], ["Fe", "4i", 0.4813, 0, 0.6893], ["Ir", "2c", 0, 0, 0.5], ["O", "4i", 0.2901, 0, 0.4925], ["O", "4i", 0.4043, 0, 0.9486], ["O", "8j", 0.0147, 0.203, 0.6918]], "relaxed_in": "r²SCAN+U (U = 2.5 eV on Fe)", "starting_structure": "a calculated one from the Alexandria database"}, "values": {"sites": {"Ir": {"isomer_shift_mm_per_s": 0.54, "quadrupole_splitting_mm_per_s": -2.37, "Vzz_1e21_V_per_m2": -14.2, "asymmetry": 0.72, "Vzz_axis": "at 43° to its shortest bond (to O)", "contact_hyperfine_field_T": null}}}, "ground_state": {"method": "r²SCAN+U", "program": "dft", "energy_above_hull_meV_per_atom": 153, "magnetic_order": "antiferromagnetic"}, "notes_on_the_results": {"notes": ["The parameters are for atoms at rest. Velocities are for the γ ray of 73 keV. They are calculated without the U, on the structure and in the magnetic order that r²SCAN+U gave. The splitting has the sign of eQVzz, for the ground level's tabulated quadrupole moment Q of +751 mb (Stone, IAEA, INDC(NDS)-0833, 2021).", "At Ir the calculation gives a contact hyperfine field of size 93.3 T.", "By Löwdin's projections in the DFT code, Ir's d orbitals hold 6.58 electrons, and dxy + dx²−y² − (dxz + dyz)/2 − dz² is −0.07, with z along the axis of Vzz. These counts move charge from anions to cations, so they compare only between sites with like neighbours, and to about 0.03 electron. A positive imbalance makes Vzz more positive, but uneven p orbitals, which aren't counted, often outweigh it.", "The isomer shift is against Ir metal, from the density at the nucleus by a straight line that is fitted to the measured shifts of 7 sites. So few sites make the known error itself unsure, and five of them are complex ions, which we calculated in salts of our own choice.", "The remaining notes are on the crystal's structure and ground state.", "The electrons with a U may settle in several states, and this is the lowest that a search found in this cell.", "The crystal comes out as a metal with its U, which suits insulators: a U favours moments, and an order of charges or orbitals that would open a gap can be missed."]}, "run_times": {"this_property": ["r²SCAN single point with electric field gradients (24 atoms, 588 k-points, spin-polarised): 4.0 min on 16 vCPUs (Intel Xeon).", "r²SCAN single point with electric field gradients on a coarser k-mesh as a check (24 atoms, 288 k-points, spin-polarised): 82 s on 16 vCPUs (Intel Xeon).", "r²SCAN single point (24 atoms, 32 k-points, spin-polarised): 58 s on 4 vCPUs (AMD EPYC).", "r²SCAN single point, 2 runs (24 atoms, 288 k-points, spin-polarised): 93 s to 2.4 min each on 16 vCPUs (AMD EPYC).", "Together these used 2.6 vCPU-hours."]}}